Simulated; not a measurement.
{"material": "amorphous Zr₀.₇Ti₀.₃O₁.₂₂N₀.₅₂ on monolayer WSe₂", "family": "amorphous insulators on monolayer channels", "design": {"channel": "WSe2", "host": "Zr", "guest": "Ti", "share": 0.3, "nitrogen": 0.3}, "what": "one cell of amorphous Zr₀.₇Ti₀.₃O₁.₂₂N₀.₅₂", "formula": "Ti11Zr27N20O46", "method": "Quenched from the melt with the learned potential PET-MAD, which also gave the vibrations, and relaxed with its cell in r²SCAN (our DFT code). The gap with vibrations is from one snapshot, so its difference from the gap at rest is noisy. A gap is at Γ. It passes over one filled level for every 20 anions, and up to as many empty ones that are spread over fewer than ten atoms. The optical permittivity is from r²SCAN in VASP.", "check_against_measurements": {"summary": "This method failed its check, against 20 barriers for holes by photoemission on MoS₂ and WS₂ of one or more layers. A change of insulator was 1.31 eV off (root mean square), where 0.5 was allowed and predicting no change gives 1.28. The values were 1.0 eV off, and the worst, one each of TiO₂ and ZnO, 2.5 eV. Three changes of channel on silica were 0.95 eV off, against 0.57. Six conduction edges by internal photoemission were from 0.4 eV too low to 1.4 eV too high. These figures are from before hydrogen was tethered to the anions in the melt. The channel's gap, which the barrier for electrons subtracts, is unchecked, as are the density, the permittivity and the bonds.", "properties": {}}, "caveats": ["By our own rule, a cell is partly crystallised if its cations' strongest Bragg peak is over half a perfect crystal's. Glassy ones have 0.15 to 0.4 of it, and some lie between.", "The hybrid's gaps of these glasses can miss those of real films by about 2 eV either way. Silica's is 9.9 eV against a measured 8.9 (Afanas'ev and Stesmans, 2000)."], "quench_ps": 14.1, "partly_crystallised": false, "density_g_cm3": 4.838, "optical_permittivity_zz": 5.785, "gap_ev": {"r2scan": 2.74, "hse06": 3.653, "dielectric_dependent_pbe0": 3.78, "dielectric_dependent_pbe0_with_vibrations": 3.683}, "cations": {"Ti": {"anions_around": 5.182, "median_bond_angstrom": 1.954}, "Zr": {"anions_around": 6.259, "median_bond_angstrom": 2.153}}, "largest_force_left_ev_angstrom": 0.04, "structure_from_learned_potential": {"lattice_angstrom": [[11.108, 0.0, 0.0], [0.0, 11.108, 0.0], [0.0, 0.0, 11.108]], "sites_fractional": [["N", 0.4614, 0.8377, 0.3806], ["O", 0.4248, 0.5018, 0.0311], ["Zr", 0.8646, 0.0283, 0.8361], ["O", 0.4638, 0.0266, 0.6086], ["Ti", 0.5652, 0.6051, 0.6756], ["Zr", 0.2297, 0.4598, 0.0024], ["O", 0.6407, 0.9407, 0.2653], ["N", 0.8274, 0.5529, 0.2186], ["Zr", 0.7266, 0.9614, 0.0963], ["O", 0.1518, 0.9229, 0.5549], ["O", 0.5229, 0.6356, 0.8448], ["O", 0.4456, 0.8235, 0.9495], ["Zr", 0.6714, 0.271, 0.9869], ["O", 0.7926, 0.3045, 0.5454], ["O", 0.8138, 0.7925, 0.3138], ["Zr", 0.9768, 0.4672, 0.1402], ["Ti", 0.7129, 0.5285, 0.1117], ["N", 0.0659, 0.5644, 0.3075], ["Zr", 0.3301, 0.6949, 0.4919], ["O", 0.8127, 0.8476, 0.7846], ["Zr", 0.1397, 0.9359, 0.3582], ["O", 0.6713, 0.9786, 0.9153], ["Ti", 0.4674, 0.9836, 0.2897], ["Ti", 0.7583, 0.7902, 0.6441], ["O", 0.0089, 0.1173, 0.9471], ["Zr", 0.8995, 0.6399, 0.3797], ["O", 0.9772, 0.9794, 0.7021], ["O", 0.8943, 0.505, 0.5065], ["Zr", 0.6517, 0.7729, 0.8913], ["O", 0.6567, 0.8035, 0.0728], ["N", 0.2586, 0.6227, 0.8821], ["Zr", 0.2897, 0.9616, 0.6989], ["O", 0.9067, 0.7601, 0.5481], ["Ti", 0.3501, 0.9497, 0.9919], ["O", 0.6017, 0.3847, 0.3898], ["N", 0.3772, 0.0477, 0.8515], ["Zr", 0.9617, 0.2992, 0.8885], ["Ti", 0.5238, 0.8587, 0.5563], ["O", 0.035, 0.4598, 0.779], ["N", 0.557, 0.2431, 0.835], ["O", 0.2633, 0.4329, 0.1884], ["Ti", 0.7225, 0.4491, 0.4954], ["Ti", 0.9755, 0.1749, 0.3308], ["N", 0.8394, 0.4205, 0.0004], ["Zr", 0.4498, 0.4263, 0.4981], ["O", 0.3809, 0.5442, 0.6268], ["N", 0.2428, 0.1326, 0.6397], ["Zr", 0.6207, 0.7373, 0.3333], ["N", 0.5382, 0.6848, 0.5256], ["O", 0.4414, 0.2778, 0.607], ["N", 0.5152, 0.1313, 0.3623], ["N", 0.0453, 0.2473, 0.4642], ["Zr", 0.368, 0.236, 0.7734], ["Zr", 0.641, 0.2338, 0.2814], ["O", 0.7964, 0.1668, 0.3429], ["O", 0.1723, 0.6772, 0.6122], ["N", 0.1487, 0.4403, 0.5515], ["O", 0.7209, 0.6078, 0.4224], ["O", 0.299, 0.0225, 0.3702], ["Zr", 0.1557, 0.3948, 0.3695], ["N", 0.2732, 0.372, 0.8365], ["O", 0.0803, 0.3562, 0.017], ["N", 0.312, 0.6761, 0.1348], ["Zr", 0.3676, 0.1522, 0.4834], ["Zr", 0.2097, 0.5102, 0.7096], ["N", 0.6115, 0.4479, 0.6205], ["O", 0.172, 0.8594, 0.7926], ["O", 0.7192, 0.0887, 0.6908], ["O", 0.3673, 0.5481, 0.376], ["O", 0.0685, 0.8354, 0.2098], ["Zr", 0.5675, 0.0281, 0.7729], ["N", 0.7995, 0.2022, 0.8806], ["Ti", 0.1501, 0.6839, 0.2168], ["Ti", 0.4009, 0.6553, 0.961], ["O", 0.5681, 0.608, 0.2099], ["Zr", 0.0297, 0.9996, 0.0867], ["N", 0.7319, 0.6415, 0.7208], ["Zr", 0.0622, 0.1004, 0.5901], ["O", 0.4124, 0.0007, 0.1312], ["O", 0.7467, 0.6286, 0.966], ["O", 0.8291, 0.4017, 0.7543], ["Zr", 0.9792, 0.3755, 0.6035], ["O", 0.6375, 0.3737, 0.1431], ["O", 0.6558, 0.1411, 0.1137], ["Zr", 0.1267, 0.7392, 0.9374], ["O", 0.3656, 0.818, 0.6201], ["O", 0.0164, 0.3234, 0.2507], ["O", 0.212, 0.7635, 0.369], ["N", 0.9778, 0.0175, 0.4287], ["Zr", 0.8078, 0.9652, 0.3757], ["O", 0.0973, 0.0853, 0.2351], ["N", 0.0817, 0.6063, 0.0615], ["Ti", 0.3953, 0.5497, 0.1981], ["O", 0.1852, 0.9088, 0.0185], ["O", 0.9882, 0.2206, 0.7129], ["Zr", 0.0488, 0.7999, 0.6605], ["O", 0.6932, 0.8861, 0.5016], ["O", 0.9971, 0.6951, 0.8156], ["N", 0.5924, 0.8469, 0.7168], ["Zr", 0.8607, 0.5612, 0.8407], ["O", 0.8751, 0.0091, 0.1992], ["O", 0.3223, 0.312, 0.4074], ["Zr", 0.7041, 0.2727, 0.7096], ["O", 0.8903, 0.9215, 0.9907]]}, "structure_after_r2scan": {"lattice_angstrom": [[11.075, -0.005, 0.095], [-0.005, 11.244, 0.098], [0.095, 0.098, 11.042]], "sites_fractional": [["N", 0.4624, 0.8373, 0.3817], ["O", 0.4252, 0.5025, 0.0309], ["Zr", 0.8622, 0.0317, 0.8347], ["O", 0.4633, 0.0269, 0.6095], ["Ti", 0.5668, 0.6041, 0.6753], ["Zr", 0.2316, 0.4603, 0.0031], ["O", 0.6405, 0.9409, 0.2671], ["N", 0.8285, 0.5505, 0.219], ["Zr", 0.7236, 0.9611, 0.0962], ["O", 0.1516, 0.9246, 0.554], ["O", 0.526, 0.6366, 0.845], ["O", 0.4433, 0.8222, 0.948], ["Zr", 0.6622, 0.2684, 0.9876], ["O", 0.793, 0.3046, 0.5434], ["O", 0.811, 0.7913, 0.3136], ["Zr", 0.9808, 0.4686, 0.1427], ["Ti", 0.7194, 0.5227, 0.1078], ["N", 0.0662, 0.5663, 0.3087], ["Zr", 0.3334, 0.6979, 0.4919], ["O", 0.8123, 0.8476, 0.7853], ["Zr", 0.1406, 0.9363, 0.3566], ["O", 0.67, 0.9783, 0.9148], ["Ti", 0.4668, 0.9831, 0.2915], ["Ti", 0.7584, 0.7922, 0.6451], ["O", 0.0067, 0.1201, 0.9481], ["Zr", 0.8981, 0.6407, 0.3797], ["O", 0.9773, 0.9783, 0.704], ["O", 0.8939, 0.5051, 0.5074], ["Zr", 0.6515, 0.7741, 0.8927], ["O", 0.6549, 0.8044, 0.0752], ["N", 0.2589, 0.6218, 0.8824], ["Zr", 0.2897, 0.9612, 0.6993], ["O", 0.9079, 0.7625, 0.5457], ["Ti", 0.3498, 0.9467, 0.9937], ["O", 0.6012, 0.3827, 0.391], ["N", 0.3748, 0.046, 0.8528], ["Zr", 0.9611, 0.2998, 0.8912], ["Ti", 0.5256, 0.8621, 0.5593], ["O", 0.0345, 0.4551, 0.7779], ["N", 0.5541, 0.2367, 0.8315], ["O", 0.2618, 0.4353, 0.1906], ["Ti", 0.7224, 0.4489, 0.4941], ["Ti", 0.9782, 0.1752, 0.3331], ["N", 0.8403, 0.4242, 0.0009], ["Zr", 0.4479, 0.4257, 0.4979], ["O", 0.3813, 0.5448, 0.6247], ["N", 0.2413, 0.1306, 0.6403], ["Zr", 0.621, 0.7362, 0.3295], ["N", 0.5406, 0.6896, 0.5284], ["O", 0.4377, 0.2772, 0.6062], ["N", 0.5173, 0.1291, 0.3629], ["N", 0.0476, 0.2478, 0.4654], ["Zr", 0.3633, 0.2352, 0.7736], ["Zr", 0.6436, 0.2347, 0.2841], ["O", 0.8007, 0.1661, 0.34], ["O", 0.1721, 0.6766, 0.6098], ["N", 0.1505, 0.4386, 0.5522], ["O", 0.7185, 0.6052, 0.4204], ["O", 0.3003, 0.0237, 0.3707], ["Zr", 0.1583, 0.3956, 0.3684], ["N", 0.2747, 0.3736, 0.8365], ["O", 0.0795, 0.3592, 0.0174], ["N", 0.3164, 0.6774, 0.1355], ["Zr", 0.3686, 0.154, 0.482], ["Zr", 0.2085, 0.5105, 0.7073], ["N", 0.6101, 0.4483, 0.6198], ["O", 0.1706, 0.8556, 0.7902], ["O", 0.7218, 0.0904, 0.6927], ["O", 0.3673, 0.5496, 0.377], ["O", 0.0665, 0.8344, 0.2129], ["Zr", 0.5652, 0.0309, 0.7745], ["N", 0.7953, 0.2057, 0.8833], ["Ti", 0.1513, 0.6859, 0.219], ["Ti", 0.4007, 0.6552, 0.9593], ["O", 0.5682, 0.6076, 0.2104], ["Zr", 0.0279, 0.9976, 0.0848], ["N", 0.7324, 0.642, 0.7177], ["Zr", 0.0613, 0.1002, 0.5914], ["O", 0.4144, 0.9969, 0.1313], ["O", 0.7479, 0.6313, 0.9656], ["O", 0.8274, 0.4033, 0.7536], ["Zr", 0.9779, 0.3747, 0.6044], ["O", 0.6366, 0.3709, 0.1433], ["O", 0.6543, 0.1402, 0.1158], ["Zr", 0.125, 0.7373, 0.9358], ["O", 0.3646, 0.8194, 0.6197], ["O", 0.0196, 0.3253, 0.2528], ["O", 0.2144, 0.766, 0.3678], ["N", 0.9781, 0.0189, 0.4297], ["Zr", 0.8099, 0.9632, 0.3742], ["O", 0.0961, 0.083, 0.2316], ["N", 0.0854, 0.6062, 0.0638], ["Ti", 0.3978, 0.5514, 0.1981], ["O", 0.1844, 0.9054, 0.017], ["O", 0.9815, 0.2183, 0.7134], ["Zr", 0.0497, 0.7995, 0.6577], ["O", 0.6945, 0.89, 0.5038], ["O", 0.9975, 0.6905, 0.8143], ["N", 0.5923, 0.8509, 0.7182], ["Zr", 0.86, 0.5599, 0.8392], ["O", 0.8728, 0.0047, 0.1969], ["O", 0.3255, 0.3125, 0.4039], ["Zr", 0.7071, 0.2717, 0.7101], ["O", 0.8892, 0.9237, 0.9883]]}, "run_times": ["r²SCAN and HSE06 on the channel in our DFT code, 2 runs (3 to 12 atoms): 24 to 45 s each on 16 vCPUs (AMD EPYC, Intel Xeon).", "melt, quench and vibrations of the glass with PET-MAD, 6 runs (104 atoms): 1,508 to 2,267 s each on 4 vCPUs (AMD EPYC).", "r²SCAN relaxation of the glass in our DFT code, 6 runs (104 atoms): 190 to 417 s each on 16 vCPUs (AMD EPYC).", "levels of the glass in our DFT code, once with HSE06 and twice with dielectric-dependent PBE0, 6 runs (104 atoms): 248 to 750 s each on 16 vCPUs (AMD EPYC).", "melt and quench of the film with PET-MAD, 16 runs (132 atoms): 937 to 2,242 s each on 4 vCPUs (AMD EPYC, Intel Xeon).", "relaxation of the sheet on the film with PET-MAD and D3, 16 runs (168 atoms): 488 to 747 s each on 4 vCPUs (AMD EPYC).", "r²SCAN+rVV10 relaxation of the stack in our DFT code, 16 runs (168 atoms): 100 to 163 s each on 16 vCPUs (AMD EPYC)."]}